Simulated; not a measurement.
{"formula": "La2Pd3Au", "space_group": "Fmmm", "property": "orbital make-up of the electronic states", "method": {"name": "r²SCAN, with Löwdin's projections of the states", "program": "our DFT code", "known_error": "In our tests on 61 crystals, our DFT code and VASP agreed within 0.05 eV on a centre and 1 point on a share nine times in ten, but another choice of orbitals often changes a share by 10 to 60% of itself, and typically moves a centre by 0.1 eV, or by 0.3 for an early metal's d and 0.7 for a metal's p."}, "notes": ["Our DFT code projects the states on free atoms' orbitals, made orthogonal by Löwdin's method, and our own script averages over energy, so counts and shares are approximate.", "A shell's centre is the mean energy of the middle 80% of its filled states, over all its element's atoms, and its marks are the means around their 10% and 90% points. Its count includes its share of the bonds, so a formally empty shell has one too.", "Energies are from the Fermi level, and states are counted down to −12 eV, or −17 for La 5d. A shell may have gaps between its marks, so its centre is a mean and needn't be a level. Weight in a distant band can pull a mark far out, and the centre too.", "Densities of states are of both spins, and are converged to about 5%, except beside narrow peaks and in dips. Those at the Fermi level are averaged over about 0.1 eV, so beside a steep edge they take in its tail.", "The rest of the states lies in shells that aren't named, such as most elements' outer s, or in no orbital, as between the atoms. Most metals' empty p shells aren't projected on, so their neighbours' counts and shares take in part of that weight.", "The d shell of La is wide enough to take in part of the neighbours' states, so its weight in the filled states and at the Fermi level can be too high.", "The f shell of La is empty in the free atom, so its count is mixed in from other states, and its weight in the filled states and at the Fermi level depends much on the projection.", "These states are calculated without spin–orbit coupling, which would split Au 5d."], "values": {"filled_shells": {"La 5d": {"electrons_per_atom": 1.9, "centre_eV": -2.62, "lower_mark_eV": -5.1, "upper_mark_eV": -0.4}, "La 4f": {"electrons_per_atom": 0.2, "centre_eV": -2.28, "lower_mark_eV": -4.6, "upper_mark_eV": -0.4}, "Pd 4d": {"electrons_per_atom": 9.3, "centre_eV": -2.8, "lower_mark_eV": -4.2, "upper_mark_eV": -1.5}, "Au 5d": {"electrons_per_atom": 9.6, "centre_eV": -4.89, "lower_mark_eV": -5.4, "upper_mark_eV": -2.9}}, "states_at_the_fermi_level_per_eV_per_atom": 0.48, "mean_states_per_eV_per_atom_in_ranges_from_the_fermi_level": {"−1.5 to 0 eV": 0.48, "−0.3 to 0 eV": 0.45, "0 to 0.3 eV": 0.47, "0 to 1.5 eV": 0.69}, "shares_at_the_fermi_level_percent": {"La 5d": 43, "Pd 4d": 21, "La 4f": 4, "Au 5d": 3, "the rest": 29}, "states_at_the_fermi_level_per_eV_per_atom_of_its_element": {"La 5d": 0.62, "La 4f": 0.06, "Pd 4d": 0.2, "Au 5d": 0.087}}, "structure": {"cell": {"a": 7.588, "b": 9.654, "c": 15.129}, "sites": [["La", "8f", 0.25, 0.25, 0.25], ["La", "8g", 0.248, 0, 0], ["Pd", "8i", 0, 0, 0.1535], ["Pd", "16m", 0, 0.2466, 0.4122], ["Au", "8i", 0, 0, 0.3303]], "relaxed_in": "r²SCAN", "starting_structure": "a calculated one from the Alexandria database"}, "ground_state": {"method": "r²SCAN", "program": "our DFT code", "energy_above_hull_meV_per_atom": 63, "magnetic_order": "none"}, "notes_on_the_results": {"notes": ["Within 1.5 eV of the Fermi level the density of states, per eV and atom and averaged over about 0.1 eV, is highest (1.00) at the lower end of that range. Within 1.5 eV of the Fermi level it is lowest (0.31) at −1.15 eV.", "The remaining notes are on the crystal's structure and ground state.", "Another structure of this formula, one from Alexandria in space group Pnma, lies 13 meV per atom below the crystal."]}, "run_times": {"this_property": ["Our DFT code, r²SCAN single point with density of states (12 atoms, 7×7×7 k-mesh, 12×12×12 k-mesh for the density of states): 37 s on 16 vCPUs (AMD EPYC)."]}}